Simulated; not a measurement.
{"formula": "Sr2Ge2Bi", "space_group": "P4/mbm", "property": "electric field gradients and quadrupole couplings", "method": {"name": "r²SCAN+rVV10", "program": "dft", "known_error": "In our tests on 74 crystals, 83 quadrupole couplings of various elements lay typically 10% from the measured ones, and within 25% four times in five, though small ones can be far off."}, "notes": ["The gradients are for atoms at rest. Vzz is the tensor's principal value of largest size. A coupling is the size of eQVzz/h, for the isotope's tabulated quadrupole moment Q (Stone, IAEA, INDC(NDS)-0833, 2021, and for Bi arXiv:2503.19488). The gradients are calculated with harder PAW data than usual, which can change the gradients at elements other than Bi by about a tenth.", "Spin–orbit coupling is left out, which can move the gradients at and beside Bi. In our tests it moved some heavy elements' by next to nothing, and Bi's in Bi₂Se₃ by over half."], "caution": "Some of these results are doubtful; see the notes after them.", "structure": {"cell": {"a": 7.842, "c": 4.623}, "sites": [["Sr", "4g", 0.18, 0.68, 0], ["Ge", "4h", 0.3875, 0.8875, 0.5], ["Bi", "2b", 0, 0, 0.5]], "relaxed_in": "r²SCAN+rVV10", "starting_structure": "a calculated one from the Alexandria database"}, "values": {"sites": {"Sr": {"Vzz_1e21_V_per_m2": 4.49, "asymmetry": 0.64, "isotope": "87Sr", "quadrupole_coupling_size_MHz": 33.1, "highest_NQR_line_MHz": 5.34}, "Ge": {"Vzz_1e21_V_per_m2": -10.1, "asymmetry": 0.45, "isotope": "73Ge", "quadrupole_coupling_size_MHz": 48.0, "highest_NQR_line_MHz": 7.87}, "Bi": {"Vzz_1e21_V_per_m2": -87.3, "asymmetry": 0.0, "Vzz_axis": "along c", "isotope": "209Bi", "quadrupole_coupling_size_MHz": 891, "highest_NQR_line_MHz": 148}}}, "ground_state": {"method": "r²SCAN+rVV10", "program": "dft", "energy_above_hull_meV_per_atom": 62, "magnetic_order": "none"}, "notes_on_the_results": {"notes": ["By Löwdin's projections, Bi's p orbital along the axis of Vzz holds 1.33 electrons, and the two across it 0.91 each on average. These counts move charge from anions to cations, so they compare only between sites with like neighbours, and to about 0.03 electron. In our tests such counts followed large changes of a gradient, but not always those of about 10%.", "At Sr and Ge, a coarser mesh of k-points may change the gradient by up to a quarter, or by 0.04 × 10²¹ V/m² where it is small."]}, "run_times": {"this_property": ["r²SCAN+rVV10 single point with electric field gradients, 2 runs (10 atoms, 800 eV cutoff): 34 s (648 k-points) and 67 s (1,408 k-points) on 16 vCPUs (Intel Xeon).", "r²SCAN+rVV10 single point (10 atoms, 300 k-points): 61 s on 4 vCPUs (Intel Xeon).", "Together these used 31 vCPU-minutes."]}}